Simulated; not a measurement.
{"material": "amorphous SiO₂/largely crystalline HfO₂ with an oxide layer of 50% Gd and 50% Ho", "family": "dipole layers between amorphous silica and largely crystalline hafnia", "design": {"dopant": "Ho", "codopant": "Gd", "share": 50}, "added_cations_1e14_per_cm2": {"Gd": 3.63, "Ho": 3.63}, "method": "Learned potentials made this structure. NEP89 quenched the two films, and PET-MAD relaxed them, and then, with every mass set to 25 u, melted the middle of the stack at 5000 K, held it at 3200 K for 4.5 ps, cooled it to 1400 K in 9 ps and then to 100 K, and relaxed it. r²SCAN in VASP at 420 eV (PAW, Γ point, dipole correction) then relaxed it for up to 12 steps, towards 0.12 eV/Å. Atoms tagged 0 stayed where the potentials put them, and those tagged 2 moved as one body. A threshold shift is the vacuum step of a blank, which is the same stack with a layer of HfO₂, less this stack's. The learned potential is poor for open 4f shells, so it melted Y in place of Gd, and only the DFT relaxation tells the two apart. There Gd is trivalent, with its 4f electrons held in the core, so their levels are left out of the gap. The learned potential is poor for open 4f shells, so it melted Y in place of Ho, and only the DFT relaxation tells the two apart. There Ho is trivalent, with its 4f electrons held in the core, so their levels are left out of the gap. Our DFT code has no PAW file of Eu, Gd or Yb with 4f in the core, so VASP calculated these cells. The undoped ones are our DFT code's.", "check_against_measurements": "This method missed its check: for six elements, differences between mean shifts were 0.32 V off, where 0.25 was allowed and predicting no change gives 0.44. That supports a large change's direction, and not its size. The other quantities are unchecked. Measured with Gd alone, in other stacks: about −0.35 V from a cap of unknown dose, though +0.11 V without the gate's silicon overlayer (Caraveo-Frescas et al., Applied Physics Letters, 2012). No measured shift was compared for Ho.", "limits": "There is no silicon channel, gate metal or fixed charge, and the layer was put at the interface by hand. The potentials have no explicit long-range electrostatics. PET-MAD's energies favour large dipoles more than r²SCAN's do, so it probably exaggerates differences between layers. The slab's free faces can set its gap. The melt's height is fixed by an assumed volume for each oxide, which the added thickness mostly repeats.", "note": "This is one small glass. Its step scatters from glass to glass by 0.6 to 1.2 V, depending on the layer, so only the mean of many is a prediction. A state's shares are of its weight inside VASP's PAW spheres, and another division would give other shares.", "caution": "Some of these results are doubtful; see the notes after them.", "zero_of_the_shifts": "The blank only adds HfO₂ to HfO₂, which should shift nothing, yet its vacuum step lies 0.26 ± 0.05 V from that of the stack with no layer, for an unknown cause. So the zero of these shifts is unsure by about that much, and those from the blank were mostly more negative than the measured ones.", "threshold_shift_of_all_cells_V": {"mean": -0.358, "standard_error": 0.07, "cells": 127, "mean_from_the_stack_with_no_layer": -0.099}, "r2SCAN": {"vacuum_step_hafnia_less_silica_eV": 0.098, "slab_gap_eV": 3.46, "highest_filled_state_shares": {"Si": 0.0, "O": 0.95, "Hf": 0.05, "Ho": 0.0, "Gd": 0.0}, "lowest_empty_state_shares": {"Si": 0.04, "O": 0.27, "Hf": 0.26, "Ho": 0.27, "Gd": 0.15}, "threshold_shift_V": -1.641, "largest_force_left_eV_per_angstrom": 0.087, "dopants": {"Gd": {"effective_coordination_number": 5.49, "oxygen_bond_angstrom": 2.327, "share_of_its_oxygens_on_Si": 0.58, "share_of_its_oxygens_on_Hf": 0.42}, "Ho": {"effective_coordination_number": 4.88, "oxygen_bond_angstrom": 2.233, "share_of_its_oxygens_on_Si": 0.32, "share_of_its_oxygens_on_Hf": 0.74}}, "Si_O_Si_bridges": 43, "oxygens_on_one_Si": 10, "O_O_bonds": 0}, "structure_from_the_learned_potentials": {"cell_angstrom": [10.5, 10.5, 29.0], "elements": "Si O Si Si Si O O O O Si O O Si O O O O O Si O O Si O O Si Si O Si O Si O O O O Si O O Si O Si O O O Si Si O Si Si Si O Si O O O Si O O O O O O O O Si O O O O O Si O O Hf O Hf O O O O O O Hf O O O Hf Hf O Hf O O Hf Hf Hf O O Hf O Hf O O Hf Hf Hf O Hf O O O Hf O O Hf Hf Hf O O O O O O Hf O O Hf O O O O O O O O O O Hf O O Hf Hf O O O O O Ho O O Gd O Ho O O O Ho O O Gd O Ho O O Gd Gd", "tags": "00001001110001000001110011011001110110111000011011000011100110111100100022121212221221212222211121112112212222112212212112211122222111111211111111111111111111111111", "positions_angstrom": [[8.664, 9.329, 6.236], [10.185, 8.838, 6.176], [7.684, 6.596, 6.089], [7.259, 2.282, 8.515], [8.889, 9.038, 11.021], [2.057, 10.131, 6.157], [5.978, 1.662, 7.722], [0.34, 5.974, 12.111], [1.377, 7.812, 13.734], [2.87, 2.448, 9.016], [9.453, 3.037, 5.243], [3.985, 9.291, 7.633], [4.941, 5.082, 6.263], [4.627, 1.175, 11.964], [10.035, 4.465, 7.492], [1.264, 8.725, 8.221], [8.048, 9.364, 7.756], [1.68, 3.224, 8.289], [7.469, 8.053, 8.556], [4.903, 6.9, 12.081], [3.753, 7.216, 9.597], [0.648, 7.571, 12.337], [6.226, 5.941, 5.746], [8.746, 0.332, 5.626], [5.4, 4.351, 9.098], [4.173, 6.203, 10.813], [8.416, 2.32, 7.4], [8.707, 1.348, 11.189], [4.296, 3.183, 9.265], [5.539, 1.998, 6.176], [4.389, 0.881, 5.905], [10.198, 6.946, 9.623], [10.034, 9.49, 9.968], [7.864, 1.572, 9.838], [3.386, 0.126, 6.947], [2.165, 0.115, 11.61], [0.337, 4.561, 9.935], [2.026, 5.938, 6.11], [8.238, 10.362, 11.703], [3.821, 10.313, 11.561], [6.88, 3.773, 8.942], [6.88, 1.986, 5.253], [7.811, 8.13, 5.488], [4.512, 8.522, 8.934], [0.859, 4.606, 8.406], [8.337, 2.374, 12.39], [1.366, 1.528, 11.548], [1.22, 8.806, 6.6], [9.99, 5.696, 10.707], [5.548, 5.349, 10.356], [9.922, 4.499, 5.863], [8.8, 5.603, 5.467], [1.813, 5.718, 7.711], [5.887, 7.891, 8.415], [7.311, 2.991, 13.506], [9.855, 0.362, 17.526], [4.128, 9.306, 12.787], [4.932, 5.23, 7.866], [3.539, 5.602, 5.644], [1.479, 8.093, 11.006], [10.319, 1.438, 11.053], [0.9, 5.006, 5.346], [4.383, 9.65, 10.143], [0.607, 8.305, 9.626], [7.768, 8.203, 10.171], [8.7, 7.529, 15.79], [4.967, 3.49, 5.952], [1.839, 7.519, 5.857], [8.159, 4.248, 14.138], [8.409, 1.913, 5.829], [7.998, 6.759, 7.704], [3.024, 1.074, 8.19], [6.039, 5.301, 22.232], [7.151, 3.552, 21.941], [5.889, 0.068, 19.224], [9.872, 0.049, 21.744], [4.194, 1.335, 14.652], [7.481, 1.802, 23.755], [6.258, 6.235, 17.231], [4.672, 1.799, 23.707], [9.871, 3.544, 21.739], [3.375, 0.049, 23.33], [5.807, 8.721, 17.71], [1.903, 0.048, 21.938], [7.152, 0.054, 21.942], [2.651, 4.833, 15.88], [0.787, 1.798, 22.22], [6.1, 5.204, 19.967], [0.789, 8.799, 22.223], [2.231, 8.8, 23.753], [2.23, 1.801, 23.746], [8.627, 3.549, 23.328], [0.789, 5.298, 22.221], [10.319, 3.517, 19.618], [8.801, 4.858, 19.372], [2.668, 6.992, 16.181], [6.04, 8.803, 22.23], [2.277, 0.375, 16.8], [9.596, 6.966, 19.595], [7.259, 10.032, 15.622], [4.623, 0.052, 21.747], [5.89, 7.09, 19.125], [6.795, 7.919, 16.036], [8.626, 0.051, 23.33], [7.483, 5.3, 23.757], [0.684, 1.62, 16.72], [9.925, 1.8, 23.7], [4.673, 5.3, 23.706], [1.901, 7.049, 21.939], [6.037, 1.802, 22.23], [2.01, 2.839, 15.668], [7.686, 0.205, 18.498], [3.375, 7.048, 23.331], [3.373, 3.549, 23.33], [9.594, 0.27, 19.609], [9.87, 7.048, 21.74], [4.673, 8.798, 23.703], [0.813, 5.393, 20.088], [2.23, 5.299, 23.752], [4.884, 8.771, 15.243], [7.217, 2.931, 17.385], [8.629, 7.049, 23.331], [7.483, 8.805, 23.757], [10.368, 8.882, 19.925], [3.761, 1.845, 16.394], [0.603, 1.594, 20.032], [4.622, 7.049, 21.747], [9.925, 5.297, 23.696], [4.622, 3.549, 21.748], [1.902, 3.551, 21.935], [9.925, 8.794, 23.699], [4.696, 0.605, 17.719], [0.444, 6.999, 17.987], [5.898, 8.842, 20.196], [0.676, 5.156, 15.26], [2.155, 6.294, 18.776], [4.48, 3.727, 16.3], [7.151, 7.052, 21.947], [8.044, 1.085, 16.554], [7.161, 3.514, 19.38], [2.662, 4.719, 17.919], [7.88, 7.488, 19.046], [6.038, 1.91, 20.044], [8.703, 2.242, 19.735], [1.436, 2.488, 12.86], [10.394, 3.565, 14.102], [8.501, 5.427, 11.161], [3.73, 7.482, 18.829], [3.688, 3.356, 12.554], [9.678, 1.882, 15.387], [5.625, 0.031, 13.955], [3.158, 5.062, 11.241], [3.494, 5.055, 14.084], [5.993, 3.724, 12.88], [3.728, 8.961, 17.094], [9.603, 8.216, 12.234], [6.943, 1.953, 14.676], [6.414, 4.582, 15.917], [2.362, 2.339, 10.55], [0.27, 7.215, 15.753], [6.261, 6.522, 14.532], [0.286, 3.182, 17.767], [3.793, 7.366, 13.936], [6.815, 5.794, 12.464]]}, "structure_after_r2SCAN": {"cell_angstrom": [10.5, 10.5, 29.0], "elements": "Si O Si Si Si O O O O Si O O Si O O O O O Si O O Si O O Si Si O Si O Si O O O O Si O O Si O Si O O O Si Si O Si Si Si O Si O O O Si O O O O O O O O Si O O O O O Si O O Hf O Hf O O O O O O Hf O O O Hf Hf O Hf O O Hf Hf Hf O O Hf O Hf O O Hf Hf Hf O Hf O O O Hf O O Hf Hf Hf O O O O O O Hf O O Hf O O O O O O O O O O Hf O O Hf Hf O O O O O Ho O O Gd O Ho O O O Ho O O Gd O Ho O O Gd Gd", "tags": "00001001110001000001110011011001110110111000011011000011100110111100100022121212221221212222211121112112212222112212212112211122222111111211111111111111111111111111", "positions_angstrom": [[8.664, 9.329, 6.236], [10.185, 8.838, 6.176], [7.684, 6.596, 6.089], [7.259, 2.282, 8.515], [8.855, 9.095, 11.006], [2.057, 10.131, 6.157], [5.978, 1.662, 7.722], [0.269, 6.016, 12.092], [1.319, 7.931, 13.688], [2.862, 2.448, 9.023], [9.453, 3.037, 5.243], [3.985, 9.291, 7.633], [4.941, 5.082, 6.263], [4.649, 1.291, 11.84], [10.035, 4.465, 7.492], [1.264, 8.725, 8.221], [8.048, 9.364, 7.756], [1.68, 3.224, 8.289], [7.469, 8.053, 8.556], [4.819, 7.016, 11.986], [3.703, 7.234, 9.537], [0.599, 7.614, 12.315], [6.226, 5.941, 5.746], [8.746, 0.332, 5.626], [5.383, 4.353, 9.11], [4.091, 6.236, 10.779], [8.416, 2.32, 7.4], [8.671, 1.393, 11.188], [4.284, 3.182, 9.251], [5.539, 1.998, 6.176], [4.389, 0.881, 5.905], [10.188, 6.967, 9.577], [9.997, 9.514, 9.934], [7.858, 1.541, 9.808], [3.386, 0.126, 6.947], [2.178, 0.181, 11.601], [0.342, 4.583, 9.931], [2.026, 5.938, 6.11], [8.21, 10.405, 11.709], [3.845, 10.415, 11.494], [6.863, 3.768, 8.953], [6.88, 1.986, 5.253], [7.811, 8.13, 5.488], [4.512, 8.522, 8.934], [0.859, 4.606, 8.406], [8.235, 2.467, 12.306], [1.335, 1.58, 11.555], [1.22, 8.806, 6.6], [9.96, 5.722, 10.658], [5.476, 5.37, 10.35], [9.922, 4.499, 5.863], [8.8, 5.603, 5.467], [1.813, 5.718, 7.711], [5.887, 7.891, 8.415], [7.304, 3.193, 13.433], [9.696, 0.648, 17.384], [4.196, 9.464, 12.742], [4.932, 5.23, 7.866], [3.539, 5.602, 5.644], [1.442, 8.128, 10.992], [10.285, 1.452, 11.066], [0.9, 5.006, 5.346], [4.394, 9.675, 10.114], [0.581, 8.331, 9.613], [7.74, 8.23, 10.173], [8.599, 7.772, 15.686], [4.967, 3.49, 5.952], [1.839, 7.519, 5.857], [8.181, 4.453, 13.997], [8.409, 1.913, 5.829], [7.998, 6.759, 7.704], [3.024, 1.074, 8.19], [5.8, 5.615, 22.021], [6.911, 3.865, 21.73], [5.722, 0.363, 19.054], [9.632, 0.363, 21.533], [4.129, 1.741, 14.449], [7.242, 2.116, 23.544], [6.031, 6.531, 17.073], [4.433, 2.112, 23.496], [9.632, 3.858, 21.528], [3.135, 0.362, 23.119], [5.663, 9.03, 17.593], [1.663, 0.362, 21.727], [6.913, 0.367, 21.731], [2.539, 5.095, 15.872], [0.548, 2.112, 22.01], [5.915, 5.509, 19.794], [0.55, 9.112, 22.012], [1.991, 9.113, 23.542], [1.99, 2.115, 23.536], [8.387, 3.862, 23.117], [0.549, 5.611, 22.011], [10.118, 3.831, 19.423], [8.606, 5.16, 19.16], [2.571, 7.216, 16.117], [5.8, 9.116, 22.019], [2.148, 0.626, 16.632], [9.418, 7.276, 19.403], [7.155, 10.291, 15.526], [4.384, 0.365, 21.536], [5.731, 7.389, 18.985], [6.707, 8.203, 15.967], [8.387, 0.365, 23.119], [7.244, 5.614, 23.546], [0.541, 1.878, 16.61], [9.685, 2.113, 23.489], [4.434, 5.614, 23.495], [1.662, 7.362, 21.728], [5.797, 2.116, 22.02], [1.87, 3.11, 15.557], [7.52, 0.512, 18.347], [3.136, 7.362, 23.12], [3.133, 3.862, 23.119], [9.396, 0.581, 19.444], [9.63, 7.361, 21.529], [4.433, 9.112, 23.492], [0.576, 5.71, 19.903], [1.99, 5.612, 23.541], [4.776, 9.067, 15.195], [7.081, 3.228, 17.228], [8.389, 7.363, 23.12], [7.243, 9.119, 23.546], [10.199, 9.184, 19.76], [3.604, 2.091, 16.237], [0.396, 1.907, 19.834], [4.382, 7.363, 21.536], [9.685, 5.611, 23.486], [4.382, 3.863, 21.537], [1.662, 3.864, 21.724], [9.685, 9.108, 23.488], [4.58, 0.876, 17.501], [0.322, 7.328, 17.849], [5.745, 9.145, 20.014], [0.605, 5.422, 15.173], [2.0, 6.624, 18.693], [4.305, 3.942, 16.385], [6.912, 7.366, 21.736], [7.915, 1.383, 16.427], [6.978, 3.811, 19.224], [2.46, 5.019, 17.881], [7.716, 7.78, 18.796], [5.845, 2.209, 19.848], [8.517, 2.552, 19.551], [1.37, 2.57, 12.841], [10.394, 3.806, 14.039], [8.456, 5.452, 11.03], [3.597, 7.779, 18.691], [3.66, 3.423, 12.623], [9.587, 2.143, 15.256], [5.532, 0.277, 13.933], [3.069, 5.122, 11.238], [3.559, 5.212, 14.147], [5.969, 3.943, 12.862], [3.593, 9.242, 16.992], [9.552, 8.247, 12.205], [6.882, 2.192, 14.619], [6.191, 4.836, 15.77], [2.321, 2.372, 10.536], [0.161, 7.446, 15.66], [6.179, 6.861, 14.406], [0.1, 3.474, 17.58], [3.789, 7.546, 13.901], [6.813, 6.017, 12.375]]}, "notes_on_the_results": {"known_limit": "Where our DFT code holds a lanthanide's 4f shell in the core, it uses pslibrary's PAW files with an added f projector. That projector was set by agreement with VASP, so a repeat in VASP isn't wholly independent. "}, "run_times": ["melt and quench of 2 cells with the learned potential PET-MAD, 64 runs (164 atoms): 2,110 to 5,670 s each on 4 vCPUs (AMD EPYC, Intel Xeon).", "r²SCAN relaxation in VASP, 128 runs (164 atoms): 1,532 to 10,243 s each on 16 vCPUs (AMD EPYC, Intel Xeon).", "HSE06 single point in VASP, 4 runs (164 atoms): 1,679 to 2,540 s each on 16 vCPUs (AMD EPYC, Intel Xeon)."]}